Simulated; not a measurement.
{"material": "A free film of polar orthorhombic (Pca2₁) ZrO2 with (010) faces, 6 layers of cations thick, at its crystal's own lattice, with 4 × (H2O taken up) on each face of the cell", "series": ["A free film of polar orthorhombic (Pca2₁) ZrO2 with (010) faces, 6 layers of cations thick, at its crystal's own lattice, with both faces ended alike. What changes is the ending.", "A free film of a compound in the phase polar orthorhombic (Pca2₁) with (010) faces, 6 layers of cations thick, at its crystal's own lattice, with 4 × (H2O taken up) on each face of the cell. What changes is the compound.", "A free film of ZrO2 with faces that come from the fluorite cube's {100}, 6 layers of cations thick, at its crystal's own lattice, with 4 × (H2O taken up) on each face of the cell. What changes is the phase and its face.", "A free film of polar orthorhombic (Pca2₁) ZrO2 with (010) faces, 6 layers of cations thick, at its crystal's own lattice, with n × (H2O taken up) on each face of the cell. What changes is the number n."], "method": "Plane-wave PAW DFT in VASP 6.6.1, with static nuclei and a 600 eV cutoff, on a neutral periodic film of Zr12O32H16 with 14 Å of vacuum and a dipole correction. It was cut from the crystal's r²SCAN+rVV10 structure (indexed on a cell of 5.273, 5.062 and 5.085 Å at 90.0°, 90.0° and 90.0°), with a face of 5.085 × 5.273 Å at 90.0°. Energies are on a 2×2 k-mesh that is shifted off Γ. Levels are on a 2×2 one with Γ, which can miss a band's edge, and so are HSE06's energies, as differences from r²SCAN+rVV10's. One-shot HSE06 is HSE06's energy and levels on r²SCAN+rVV10's orbitals, without self-consistency. There is no vibrational energy, substrate or electrode. The learned potential PET-MAD, with an electrostatic term of ours, relaxed 723 arrangements of a face on 1 cut of the crystal, with the inside held, and then 48 whole films. It also relaxed 8 starts made from the forms that like films take at another thickness or strain, in a smaller cell or in a like compound. This film comes from such a start. With steps from PET-MAD, r²SCAN+rVV10 relaxed 8 structures, and this is the lowest that keeps the phase. The others ended +0.11, +0.19, +0.21, +0.21, +0.22, +0.23 and +0.23 eV from it. No larger cell was searched, and no other phase unless this film or a like one fell into it. Every atom was free, with no symmetry. The other functionals' values are single points on that structure and on its crystal's. By our own marks, a film keeps its phase if at most a twentieth of its middle layers' bonds break, as few are new, and as vectors they lie within 0.35 Å of the crystal's on average. A bond that moves by over 1.2 Å counts as broken.", "known_errors": ["r²SCAN+rVV10's adsorption energies of water, with no vibrations, against 10 heats measured on oxides' powders: 39% off on average (our mark is 25%), and 10 are too large in size; the changes between them are 59% off (mark 50%), and 26 of 33 go the right way. This missed our marks.", "r²SCAN+rVV10's adsorption energies of water and ammonia, with no vibrations, against 6 from thermal desorption off single faces of TiO2 and MgO: 24% off on average (our mark is 25%), and 5 are too large in size; the changes between them are 40% off (mark 50%), and 6 of 6 go the right way. This met our marks.", "r²SCAN+rVV10's surface energies with water, against 7 measured on powders: 62% off on average (our mark is 25%), and 0 are too large in size; the changes between them are 92% off (mark 50%), and 13 of 17 go the right way. This missed our marks.", "The crystals' ionisation energies in HSE06, one-shot or self-consistent, against 9 from photoemission on oxides and GaN: 7% off on average (our mark is 10%), and 3 are too large in size; the changes between them are 71% off (mark 50%), and 24 of 27 go the right way. This missed our marks.", "A search with twice the effort, from another seed, found a lower form, by over 0.02 J/m², in 3 of 34 films with an ending or moved ions that keep their phase. The largest gain was 0.09 J/m², or 8% of their mean surface energy.", "The records give the forms so found, but a film with no such start may have missed as much.", "With hydrogen on the faces, the levels depend on which of several nearly tied arrangements is lowest. In 33 of our first 94 watered films with several forms, those within 0.1 eV of each other differed by over 0.5 eV in the vacuum's step, and by up to 1.9 eV, or 30% of an ionisation energy.", "In PBEsol, Quantum ESPRESSO's energies for each area differ from VASP's by 1.1% on average, in 82 of our bare films.", "On average over the 319 of our bare ZrO2 films that had both, one-shot HSE06 differs from self-consistent HSE06 by 0.2% in the energy for each area, +0.05 eV (+0.6%) in the ionisation energy and +0.12 eV (+2.4%) in the gap."], "doubts": ["Some of these results are doubtful; see the notes after them."], "thickness_at_the_crystal's_density_nm": 1.52, "r²SCAN+rVV10_phase": "Of the 40 bonds that its middle has as cut, it has broken 0, and it has made 0 new. As vectors they lie 0.04 Å from the crystal's. The coordination there is 6.8. So it keeps its phase.", "energies": {"about": "The film's energy over that of its crystal and the gases, for the area of its two faces, so it's their mean. The cell takes up 8 H2O, as free molecules at 0 K.", "surface_energy_J_per_m2": {"r²SCAN+rVV10": -1.024, "r²SCAN": -0.919, "PBEsol": -1.071, "LDA": -1.791, "one-shot HSE06": -0.648, "HSE06": -0.661}, "the_compound's_usual_phase": "monoclinic (P2₁/c)", "the_film's_energy_over_that_phase's_crystal_and_the_gases_meV_per_cation": {"r²SCAN+rVV10": -250.8, "r²SCAN": -206.5, "PBEsol": -246.4, "LDA": -459.5, "one-shot HSE06": -118.3, "HSE06": -121.6}, "its_own_crystal's_part_of_that_meV_per_cation": {"r²SCAN+rVV10": 34.8, "r²SCAN": 50.0, "PBEsol": 52.3, "LDA": 40.1, "one-shot HSE06": 62.4, "HSE06": 62.7}, "coverage": "14.92 × (H2O taken up) per nm²", "energy_of_the_change_from_the_bare_film_eV": {"for": "each (H2O taken up)", "r²SCAN+rVV10": -1.304, "r²SCAN": -1.164, "PBEsol": -1.163, "LDA": -1.557, "one-shot HSE06": -1.002, "HSE06": -1.007, "methods_agree_on_the_sign": "yes"}}, "r²SCAN+rVV10_stress": {"about": "The film's stress beyond its crystal's, as the mean of its two faces. It's positive where a face would shrink, and x is along the cell's first axis.", "surface_stress_N_per_m": {"xx": -2.31, "yy": -1.66, "xy": 0.0}}, "r²SCAN+rVV10_polarisation": {"cations'_mean_shift_against_the_anions_along_x_y_and_the_normal_A": {"in_the_crystal": [-0.289, 0.0, 0.0], "in_the_film's_middle": [-0.304, 0.0, 0.0]}, "about_that_shift": "The film's is the crystal's, plus the mean change in each middle cation's offset from the centre of the 8 anions that are its nearest in the unstrained crystal.", "that_shift_in_the_middle_along_the_crystal's_as_percent_of_it": 105}, "levels_eV": {"the_top's_vacuum_over_the_bottom's": {"r²SCAN+rVV10": -0.02, "r²SCAN": -0.02, "PBEsol": -0.02, "LDA": -0.02, "HSE06": -0.02}, "about_the_edges": "Against the vacuum beside each face. The film's own edges are its last filled and first empty levels, wherever in the film they lie. The crystal's edges are those of the bulk, placed by the mean potential at the middle layers' cations, so they leave out surface states and confinement.", "the_film's_own_edges": {"r²SCAN+rVV10": {"top": {"ionisation_energy": 7.77, "electron_affinity": 3.37}, "bottom": {"ionisation_energy": 7.79, "electron_affinity": 3.39}, "gap": 4.4}, "one-shot HSE06": {"top": {"ionisation_energy": 8.64, "electron_affinity": 2.89}, "bottom": {"ionisation_energy": 8.66, "electron_affinity": 2.91}, "gap": 5.75}, "HSE06": {"top": {"ionisation_energy": 8.69, "electron_affinity": 3.07}, "bottom": {"ionisation_energy": 8.71, "electron_affinity": 3.09}, "gap": 5.62}}, "the_crystal's_edges": {"r²SCAN+rVV10": {"top": {"ionisation_energy": 7.82, "electron_affinity": 3.44}, "bottom": {"ionisation_energy": 7.84, "electron_affinity": 3.46}, "gap": 4.38}, "one-shot HSE06": {"top": {"ionisation_energy": 8.57, "electron_affinity": 2.95}, "bottom": {"ionisation_energy": 8.59, "electron_affinity": 2.98}, "gap": 5.61}, "HSE06": {"top": {"ionisation_energy": 8.67, "electron_affinity": 3.16}, "bottom": {"ionisation_energy": 8.69, "electron_affinity": 3.18}, "gap": 5.51}}, "change_in_the_crystal's_ionisation_energy_from_the_bare_film_as_the_faces'_mean": {"r²SCAN+rVV10": 0.18, "one-shot HSE06": 0.18, "HSE06": 0.27, "methods_agree_on_the_sign": "yes"}}, "r²SCAN+rVV10_structure": {"about": "Coordinations are Hoppe's effective ones, with their weighted bond lengths. An anion's charge is Bader's, with its hydrogens'. A face's anions are those down to 1.2 Å under its outer layer of cations.", "space_group_within_0.05_A": "Pca2_1", "its_cut_leaves_two_like_faces": true, "the_crystal": {"coordination": 6.8, "bond_A": 2.148, "bader_charge_e": 2.68, "anions": ["4 O on 3 cations at 2.12 Å, -1.33 e", "4 O on 4 cations at 2.19 Å, -1.35 e"]}, "layers_of_cations_from_the_top": {"coordination": [6.8, 6.8, 6.8, 6.8, 6.8, 6.8], "bond_A": [2.141, 2.15, 2.15, 2.15, 2.15, 2.141], "bader_charge_e": [2.69, 2.68, 2.68, 2.68, 2.68, 2.69]}, "spacings_between_them_A": [2.319, 2.706, 2.349, 2.706, 2.319], "their_changes_from_the_crystal's_percent": [-1.7, 0.1, -0.4, 0.1, -1.7], "each_face's_anions_and_any_foreign_ones_inside": {"top": ["2 O on 4 cations at 2.18 Å, -1.35 e", "2 OH on 1 cation at 2.03 Å, -0.66 e", "2 OH on 2 cations at 2.16 Å, -0.68 e", "2 OH2 on 0 cations, -0.00 e"], "bottom": ["2 O on 4 cations at 2.18 Å, -1.35 e", "2 OH on 1 cation at 2.03 Å, -0.66 e", "2 OH on 2 cations at 2.16 Å, -0.68 e", "2 OH2 on 0 cations, -0.00 e"]}, "cell_A": [[5.085, 0.0, 0.0], [0.0, 5.273, 0.0], [0.0, 0.0, 34.3]], "fractional_positions": {"H": "0.6051 0.7376 0.7961; 0.1049 0.7685 0.7959; 0.2781 0.5975 0.7705; 0.7777 0.9074 0.7704; 0.4632 0.2920 0.7396; 0.9630 0.2107 0.7395; 0.8313 0.6166 0.7355; 0.3308 0.8861 0.7354; 0.8310 0.1159 0.2645; 0.3311 0.3849 0.2645; 0.4632 0.7910 0.2605; 0.9631 0.7099 0.2604; 0.2776 0.0944 0.2295; 0.7778 0.4054 0.2295; 0.6047 0.2346 0.2040; 0.1048 0.2647 0.2039", "O": "0.7829 0.7472 0.7852; 0.2828 0.7587 0.7850; 0.2944 0.3735 0.7340; 0.7943 0.1293 0.7339; 0.8621 0.6263 0.7072; 0.3618 0.8757 0.7071; 0.9964 0.2360 0.6535; 0.4964 0.2653 0.6535; 0.9928 0.7564 0.6407; 0.4929 0.7447 0.6406; 0.6182 0.1286 0.5849; 0.1181 0.3723 0.5849; 0.1193 0.8721 0.5625; 0.6193 0.6288 0.5625; 0.5001 0.2659 0.5059; 0.0001 0.2351 0.5059; 0.0001 0.7351 0.4940; 0.5001 0.7659 0.4940; 0.1193 0.3722 0.4375; 0.6193 0.1288 0.4375; 0.1181 0.8724 0.4151; 0.6182 0.6286 0.4151; 0.9929 0.2564 0.3593; 0.4929 0.2446 0.3593; 0.9964 0.7358 0.3464; 0.4964 0.7651 0.3464; 0.8620 0.1259 0.2927; 0.3620 0.3750 0.2927; 0.2943 0.8722 0.2660; 0.7942 0.6285 0.2660; 0.7826 0.2446 0.2149; 0.2827 0.2547 0.2148", "Zr": "0.2411 0.5309 0.6807; 0.7410 0.9704 0.6807; 0.2467 0.0321 0.6131; 0.7467 0.4689 0.6131; 0.2496 0.5322 0.5342; 0.7496 0.9688 0.5342; 0.2496 0.0322 0.4657; 0.7496 0.4688 0.4657; 0.2468 0.5321 0.3868; 0.7468 0.9689 0.3868; 0.2411 0.0307 0.3192; 0.7411 0.4702 0.3192"}}, "notes_on_the_results": {"doubts": ["The bare film that its change counts from is only metastable, 0.37 J/m² over one that has left the phase, in r²SCAN+rVV10.", "Some of its molecules are on no cation, and can turn at little cost, so its levels and the vacuum's step are those of just one of many nearly tied arrangements."]}, "run_times": ["a crystal's r²SCAN+rVV10 relaxation in VASP, with steps from PET-MAD, 2 runs (12 atoms): 274 to 1,361 s each on 16 vCPUs (AMD EPYC).", "a search of the faces with the learned potential PET-MAD, 5 runs (36 to 60 atoms): 195 to 582 s each on 16 vCPUs (AMD EPYC, Intel Xeon).", "a film's r²SCAN+rVV10 relaxation in VASP, with steps from PET-MAD, 13 runs (36 to 60 atoms): 322 to 1,655 s each on 16 vCPUs (AMD EPYC, Intel Xeon).", "relaxations with the learned potential PET-MAD, 9 runs (36 to 60 atoms): 21 to 85 s each on 8 vCPUs (AMD EPYC, Intel Xeon).", "a film's single points in VASP, in r²SCAN+rVV10, r²SCAN, PBEsol and the LDA, with Bader's charges by critic2, 2 runs (36 to 60 atoms): 562 to 742 s each on 16 vCPUs (AMD EPYC, Intel Xeon).", "a film's one-shot HSE06 single point in VASP, after one in r²SCAN+rVV10, 2 runs (36 to 60 atoms): 342 to 550 s each on 16 vCPUs (Intel Xeon).", "a film's HSE06 single point in VASP, after one in r²SCAN+rVV10, 2 runs (36 to 60 atoms): 1,712 to 5,101 s each on 32 vCPUs (AMD EPYC).", "a crystal's single points in VASP, in r²SCAN+rVV10, r²SCAN, PBEsol and the LDA, with Bader's charges by critic2 (12 atoms): 230 s on 8 vCPUs (AMD EPYC).", "a crystal's one-shot HSE06 single point in VASP, after one in r²SCAN+rVV10, 3 runs (12 atoms): 86 to 197 s each on 8 vCPUs (AMD EPYC).", "a crystal's HSE06 single point in VASP, after one in r²SCAN+rVV10 (12 atoms): 710 s on 16 vCPUs (Intel Xeon).", "a crystal's single points in VASP, in r²SCAN+rVV10, r²SCAN, PBEsol and the LDA, with Bader's charges by critic2, 2 runs (12 atoms): 179 to 240 s each on 16 vCPUs (AMD EPYC).", "a crystal's HSE06 single point in VASP, after one in r²SCAN+rVV10, 2 runs (12 atoms): 1,148 to 1,197 s each on 32 vCPUs (AMD EPYC).", "a molecule's r²SCAN+rVV10 relaxation in VASP, and its single points in the other functionals (3 atoms): 457 s on 16 vCPUs (AMD EPYC)."]}